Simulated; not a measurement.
{"formula": "Ac3MnGa2O9", "space_group": "C2/m", "property": "magnetic ground state among collinear orders", "method": {"name": "r²SCAN+U (U = 1.7 eV on Mn)", "program": "dft", "known_error": "On oxides and halides with a U in our tests, it told rightly whether a magnet has a net moment or is an antiferromagnet in 158 of 184, missed measured ordered moments by 0.3 μB on average, and gave an order to 10 of 11 that really have none."}, "notes": ["The moments are spins alone, and a site's is that within a sphere whose radius is about 0.4 of its atom's shortest bond.", "A label such as O3 counts that element's sites, in the structure's order.", "The values with spin–orbit coupling rest on a further run, with no atom moved and the spins started along c. All the others leave it out.", "In our tests on oxides, the gap in r²SCAN with a U missed measured ones by 0.5 eV on average, and was about as often too wide as too narrow.", "With a U, an order of the d orbitals can distort a crystal far more than it really does."], "caution": "Some of these results are doubtful; see the notes after them.", "values": {"magnetic_order": "ferromagnetic", "kind_of_order_is_decided_in_this_method": false, "net_moment_μB_per_formula_unit": 4.0, "magnetisation_T": 0.25, "site_moments_μB": {"Mn": 3.32, "O3": 0.05}, "with_spin_orbit": {"sizes_of_spin_moments_μB": {"Mn": 3.32}, "net_spin_moment_μB_per_formula_unit": 4.0}, "without_it_on_the_same_k_points": {"sizes_of_spin_moments_μB": {"Mn": 3.32}, "net_spin_moment_μB_per_formula_unit": 4.0}, "list_of_orders": [{"order": "parallel spins", "energy_meV_per_magnetic_atom": 0}, {"order": "spins opposed in none of the Mn–Mn pairs at 5.55 Å, none at 5.63 Å and all at 6.85 Å", "energy_meV_per_magnetic_atom": 0.1}, {"order": "spins opposed in all of the Mn–Mn pairs at 5.55 Å, half at 5.63 Å and all at 6.85 Å", "energy_meV_per_magnetic_atom": 3.9}, {"order": "spins opposed in all of the Mn–Mn pairs at 5.55 Å, half at 5.63 Å and half at 6.85 Å", "energy_meV_per_magnetic_atom": 4.4}]}, "structure": {"cell": {"a": 9.794, "b": 5.549, "c": 6.854, "beta": 91.24}, "sites": [["Mn", "2a", 0, 0, 0], ["Ga", "4i", 0.3362, 0, 0.6653], ["Ac", "2c", 0, 0, 0.5], ["Ac", "4i", 0.3322, 0, 0.1673], ["O", "2d", 0, 0.5, 0.5], ["O", "4f", 0.25, 0.25, 0.5], ["O", "4i", 0.1852, 0, 0.8394], ["O", "8j", 0.072, 0.2463, 0.1724]], "relaxed_in": "r²SCAN+U (U = 1.7 eV on Mn)", "starting_structure": "a calculated one from the Alexandria database"}, "ground_state": {"method": "r²SCAN+U", "program": "dft", "energy_above_hull_meV_per_atom": 19}, "notes_on_the_results": {"notes": ["By their coarse meshes of k-points, the list's energies can be several meV off.", "The crystal's relaxation began in space group P-3m1 with 15 atoms in the primitive cell, and didn't keep that symmetry.", "The magnetic order is undecided, since the lowest states are too close to rank with confidence. One of them has opposed spins and no net moment, and the values are for another.", "This is the lowest state found from seven collinear starts. The list's distances and energies, per Mn, are from rougher runs with fewer k-points, on the structure relaxed from parallel spins. With the full k-points, and relaxed only where that promised a gain, the best other state lies 0.1 meV per Mn higher. The gap depends on the order: in r²SCAN+U and on the same k-points, another state, with opposed spins and no net moment, has a gap that is 0.30 eV wider. In the rougher runs, an opposed order at +3.9 meV per Mn has a gap in r²SCAN+U that is 0.57 eV wider than parallel spins'. The list leaves out further states, from +4.9 up.", "The electrons with a U may settle in several states, and this is the lowest that a search found in this cell. The orbitals with a U have less symmetry than the starting structure, and the atoms were free to follow."]}}